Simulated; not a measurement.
{"kind": "the pinning of a ferroelectric domain wall by a point defect", "material": "HfO₂", "phase": "the polar orthorhombic phase (Pca2₁), with its long axis a, its polar and spacer layers of oxygen stacked along b, and its polar axis c. Its non-polar parent is taken as the cubic fluorite", "condition": "on its own relaxed lattice", "wall": "180° wall on (010), with the tetragonal pattern kept and the polar layers in register", "domains": "B is A under the operation (−a,b,−c) about a cation's site of the cubic fluorite. The tetragonal pattern is the oxygen columns' alternating shift along a.", "route": "As the wall moves, each oxygen stays within its own tetrahedron of cations.", "defect": "Sr in place of Hf paired with a vacancy of O, neutral", "site": "at (0, 0, 0) and (0.25, −0.25, 0.25) of the non-polar parent's cell. The oxygen's site has 3 cation neighbours in A and 3 in B", "method": "Plane-wave PAW DFT at 0 K, with no applied field and no zero-point energy, in our DFT code, whose builds are named with the runs below. The main method is r²SCAN+rVV10, on whose forces the structures were relaxed. The periodic cell has 216 sites and two walls, and is 45 Å long. Its vectors are held at the clean cell's, midway through a step. The defect repeats every 7.3 Å along the wall, one to 53 Å², and every energy is for that area. One wall was put at 4 places, 5.0 Å apart. At each, the defect began on its own site, wherever the switching had carried that, and its diffusion wasn't searched. Deep in a domain the defect lies 13.2 Å or more from either wall. Each time DFT relaxed it, the learned potential PET-MAD then relaxed 11 shaken copies, and DFT tried the lowest other forms that it found, and those from the wall's other places, if any. PET-MAD also relaxed up to 22 starts each time with one nearby oxygen moved by about 1 Å. DFT tried up to three low forms from those, and any like forms from the other places, short of a hop, which lowered 2 of the 6 structures, by up to 0.58 eV. Switching carries one part of the defect along, and a wall that leaves it behind wasn't calculated. At its lowest place, the host's moves and any empty site count from a clean cell whose wall lies only about there, which can shift them by 0.1 Å or more. A climbing elastic band joins each place to the next. It began on the clean wall's path, and on another too where PET-MAD found a lower one from other orders of the moving rows. The values in r²SCAN, PBEsol, LDA and HSE06 are single points on the main method's structures, stretched to each one's own lattice, which tend to agree better than separate relaxations would. At this wall the LDA can favour the form halfway through a step, where it usually has no point. So its barriers, which count from a band's ends, can lie far under its highest climbs, as they did by 21 to 69% in three alloys that are rich in Zr. Our DFT code's energies are on a shifted 2×2×1 k-mesh, at a cutoff of 540 eV (510 in HSE06). Its search for lower electronic states was on for each of those points, which were closed shells, without spin.", "numerical_checks": "For 55 cases in AlN, GaN and ZnO, a cell of 1.5 or 2 times the area, with longer columns, changed 54 bindings by 0.012 eV on average (7% of their mean size, and 0.15 eV at most, though some under 0.04 eV rose by half or more), and one by 0.22 eV, or 46% (GaN's N vacancy with a charge of +3, which took another form in the wider cell). But the barrier through the defect, less the clean wall's, fell in 46 of the 47 that have one, on average by about 100% of its mean size, and in nine enough to change its sign. For three defects in PbTiO₃, at 2.25 times the area, those two changes were 27% and 87%. For six at HfO₂'s Pbca wall, at twice the area, they were 7% and 104%, and for a charged vacancy the second changed sign. At another of HfO₂'s (010) walls three bindings fell by 8 to 38%, most for a charged vacancy that had held the wall partway through a step. So barriers, and such bindings, hold only for the cell that is named. Other walls of fluorites, and the niobates, hadn't been compared so. In 16 cases VASP's bindings on the same structures differed by 4% on average. Three times as many shaken copies changed none of 15 defects in AlN, HfO₂ and PbTiO₃ by over 1 meV, but shakes can miss a lower form altogether. Only fluorites can have had such starts, and the method says if they did. ", "series": ["The 180° wall on (010), with the tetragonal pattern kept and the polar layers in register, moving so that each oxygen stays within its own tetrahedron of cations, in HfO₂, on its own relaxed lattice, with a defect at (0, 0, 0) and (0.25, −0.25, 0.25) of the non-polar parent's cell, in a supercell of 216 sites, changing the defect", "The 180° wall on (010), with the tetragonal pattern kept and the polar layers in register, moving so that each oxygen stays within its own tetrahedron of cations, with Sr in place of a cation paired with a vacancy of O, neutral, at (0, 0, 0) and (0.25, −0.25, 0.25) of the non-polar parent's cell, in a supercell of 216 sites, changing the crystal"], "lab_check": "No measured wall energy, barrier or binding energy was found for HfO₂ or ZrO₂, so these values are unchecked. Of the first twelve 180° walls calculated in Hf₀.₅Zr₀.₅O₂, the main method's lowest is the one that is locally Pbca, which is the one that has been imaged (PMC8814215). That is a weak test, since earlier calculations agree. A preprint's line scans find more La at two of HfO₂'s walls than in the domains (arXiv:2603.15041), and our mark, set beforehand, was that La paired with a vacancy binds by over 0.05 eV at more than half of the walls. It does so at four of the six that were calculated, one of them by only 0.07 eV, and the other two give no binding, since the vacancy hops. That too is weak, as it tests only a sign, and our rule for telling a hop was settled after those runs.", "doubts": ["The defect's own distortion blurs where the wall lies, so the wall's places are only numbered, as the bands join them. A wall can slide as it relaxes, and several starts can end as one, so the numbered places needn't be those where it was put, nor evenly spaced.", "Some of these results are doubtful; see the notes after them."], "frame": "The wall lies in the xy plane, with the domain A above it and B below, and a step moves it upwards, so that B grows. From the non-polar parent, A's cations are shifted against its anions towards +x, and B's towards −x, and at a 90° wall both towards +z as well. A row is a line of atoms along x.", "meanings": "The binding energy is how far the lowest of the wall's places lies below the defect deep in the domain that it prefers. It's about zero or negative for a defect that repels the wall. It's counted from the named site, and another may be far lower even in a domain. The highest climb is the largest rise from any place to a later one as the wall passes, where steps beyond those calculated are taken to have the clean barrier.", "binding_energy_eV": {"r²SCAN+rVV10": 0.656, "r²SCAN": 0.627, "PBEsol": 0.568, "LDA": 0.593, "HSE06": 0.597}, "energy_deep_in_B_less_that_deep_in_A_eV": {"r²SCAN+rVV10": 0.99, "r²SCAN": 0.929, "PBEsol": 0.878, "LDA": 0.968, "HSE06": 0.945}, "clean_wall's_barrier_eV": {"r²SCAN+rVV10": 0.264, "r²SCAN": 0.282, "PBEsol": 0.234, "LDA": 0.191, "HSE06": 0.254}, "barrier_of_the_step_through_the_defect_upwards_and_downwards_eV": {"r²SCAN+rVV10": [1.862, 0.07], "r²SCAN": [1.768, 0.053], "PBEsol": [1.652, 0.059], "LDA": [1.762, 0.06], "HSE06": [1.741, 0.025]}, "highest_climb_to_pass_the_defect_upwards_and_downwards_eV": {"r²SCAN+rVV10": [2.0, 0.92], "r²SCAN": [1.915, 0.935], "PBEsol": [1.769, 0.849], "LDA": [1.861, 0.813], "HSE06": [1.879, 0.89]}, "agreement": "The methods agree on the sign of the defect's binding energy to the wall, and span 13% of the largest value. The methods agree on the sign of the barrier of the step through the defect, as the mean of its two directions, less the clean wall's, and span 14% of the largest value. The methods agree on the sign of the highest climb to pass the defect, in the harder direction, less the clean wall's barrier, and span 12% of the largest value.", "as_the_wall_passes": {"states": ["defect deep in A, in a changed form", "wall at place 1, in a changed form", "top of band 1", "wall at place 2, in a changed form", "top of band 2", "wall at place 3", "top of band 3", "wall at place 4", "defect deep in B"], "energies_eV": {"r²SCAN+rVV10": [0.0, 0.036, 0.261, -0.656, 1.206, 1.136, 1.343, 1.003, 0.99], "r²SCAN": [0.0, 0.046, 0.308, -0.627, 1.141, 1.089, 1.288, 0.947, 0.929], "PBEsol": [0.0, 0.041, 0.281, -0.568, 1.083, 1.024, 1.201, 0.891, 0.878], "LDA": [0.0, 0.031, 0.22, -0.593, 1.169, 1.11, 1.268, 0.977, 0.968], "HSE06": [0.0, 0.049, 0.293, -0.597, 1.144, 1.119, 1.282, 0.965, 0.945]}}, "in_r²SCAN+rVV10": {"clean_wall_energy_mJ_per_m2": 420, "single_domain": {"lattice_Å": {"a": 5.231, "b": 5.018, "c": 5.043}, "change_of_polarisation_as_the_wall_passes_by_Berry_phases_µC_per_cm2": 108.0}, "deep_in_A": {"Sr in place of Hf": {"distances_to_the_nearest_counter_ions_Å": [2.37, 2.39, 2.4, 2.4, 2.43, 2.59, 2.6, 3.04], "Bader_charge": 1.59}, "a vacancy of O": {"distances_of_the_nearest_counter_ions_from_the_empty_site_Å": [2.01, 2.05, 2.28, 3.39]}, "from_the_first_part_to_the_second_Å": [0.53, 1.77, -0.79], "furthest_move_of_a_host_atom": "O, by 1.69 Å"}, "deep_in_B": {"Sr in place of Hf": {"distances_to_the_nearest_counter_ions_Å": [2.26, 2.33, 2.4, 2.42, 2.42, 2.43, 2.51, 3.4], "Bader_charge": 1.58}, "a vacancy of O": {"distances_of_the_nearest_counter_ions_from_the_empty_site_Å": [2.33, 2.35, 2.39, 3.23]}, "from_the_first_part_to_the_second_Å": [1.86, 2.04, -1.66], "furthest_move_of_a_host_atom": "O, by 0.41 Å"}, "at_the_lowest_of_the_wall's_places": {"Sr in place of Hf": {"distances_to_the_nearest_counter_ions_Å": [2.35, 2.46, 2.5, 2.52, 2.53, 2.54, 2.61, 3.01], "Bader_charge": 1.6}, "a vacancy of O": {"distances_of_the_nearest_counter_ions_from_the_empty_site_Å": [2.03, 2.18, 2.22, 3.21]}, "from_the_first_part_to_the_second_Å": [0.7, 1.9, -0.81], "furthest_move_of_a_host_atom": "O, by 1.37 Å"}}, "from_the_last_filled_level_to_the_first_empty_one_on_the_k-mesh_deep_in_A_deep_in_B_and_at_the_lowest_place_eV": {"r²SCAN+rVV10": [4.55, 3.64, 4.5], "HSE06": [5.68, 4.74, 5.67], "with_the_walls_and_no_defect": {"r²SCAN+rVV10": 4.94, "HSE06": 6.09}}, "structure_in_r²SCAN+rVV10": {"about": "The atoms within 3.9 Å of the first-named part of the defect at the lowest of the wall's places, in Å from it.", "atoms": ["Sr 0.000 0.000 0.000", "O -1.502 -1.189 1.358", "O 1.177 -1.591 1.467", "O -1.734 1.171 -1.363", "O 1.286 1.384 1.661", "O 1.334 -1.756 -1.234", "O -1.321 -1.786 -1.224", "O -1.369 1.488 1.643", "O 2.811 0.820 -0.701", "O 0.882 0.800 -2.824", "Hf 2.440 -0.353 -2.290", "Hf 2.317 -0.112 2.675", "Hf -0.247 2.509 -2.496", "Hf -0.248 -2.356 2.712", "Hf 2.462 2.621 0.330", "Hf -2.526 2.585 0.279", "Hf -2.810 -0.362 -2.289", "Hf 2.518 -2.646 0.279", "Hf -2.581 -2.610 0.330", "Hf -2.695 -0.033 2.566", "Hf -0.065 -2.759 -2.512", "O 0.546 -0.600 3.654", "O 1.268 3.325 -1.238", "Hf -0.129 2.788 2.657"]}, "notes_on_the_results": {"doubts": ["Deep in A the defect shifted 1 of the rows beside it by over a third of a reversal.", "In 3 of the 6 relaxed structures, which are marked below, a host atom lies over 1 Å from its place in the clean cell, so the defect has changed its form there. Any value that rests on them includes that change, which in so narrow a cell can take in a whole layer of oxygen. Such a layer can be half reversed, so the wall's places are then only nominal, a lower form at one place may have been refused as another's, and one step's barrier isn't like for like with other defects'."]}, "run_times": ["r²SCAN+rVV10 relaxation of the unit cell in our DFT code, with starts or steps proposed by the learned potential PET-MAD, and its Berry phases (12 atoms): 73 s on 8 vCPUs (AMD EPYC).", "r²SCAN+rVV10 relaxations and elastic bands of a clean wall in our DFT code, with starts or steps proposed by the learned potential PET-MAD (108 atoms): 2,751 s on 8 vCPUs (AMD EPYC).", "r²SCAN+rVV10 single points in our DFT code, with a search for lower electronic states (108 atoms): 905 s on 8 vCPUs (AMD EPYC).", "r²SCAN+rVV10 relaxations and elastic bands of the clean wall in the defect's cell, in our DFT code, with starts or steps proposed by the learned potential PET-MAD (216 atoms): 2,625 s on 32 vCPUs (AMD EPYC).", "r²SCAN+rVV10 relaxations of the defect with the wall at one place, in our DFT code, with starts or steps proposed by the learned potential PET-MAD, 6 runs (215 atoms): 387 to 1,741 s each on 16 vCPUs (AMD EPYC, Intel Xeon).", "r²SCAN+rVV10 relaxations in our DFT code, where the defect's forms at the wall's places differed, from each other's, 2 runs (215 atoms): 2,045 to 2,744 s each on 16 vCPUs (AMD EPYC, Intel Xeon).", "a search by the learned potential PET-MAD for forms of the defect with one anion moved far, and r²SCAN+rVV10 relaxations in our DFT code of any low ones, 6 runs (215 atoms): 315 to 679 s each on 16 vCPUs (AMD EPYC, Intel Xeon).", "r²SCAN+rVV10 elastic bands of one step of the wall, in our DFT code, with starts or steps proposed by the learned potential PET-MAD, 3 runs (215 atoms): 3,221 to 9,143 s each on 16 vCPUs (AMD EPYC, Intel Xeon).", "r²SCAN+rVV10 single points in our DFT code, with a search for lower electronic states, 2 runs (215 to 216 atoms): 1,195 to 3,222 s each on 16 vCPUs (AMD EPYC, Intel Xeon).", "r²SCAN relaxation of the unit cell in our DFT code, with starts or steps proposed by the learned potential PET-MAD, and its Berry phases (12 atoms): 61 s on 8 vCPUs (AMD EPYC).", "r²SCAN single points in our DFT code, with a search for lower electronic states, 2 runs (215 to 216 atoms): 1,281 to 8,918 s each on 16 vCPUs (AMD EPYC, Intel Xeon).", "PBEsol relaxation of the unit cell in our DFT code, with starts or steps proposed by the learned potential PET-MAD, and its Berry phases (12 atoms): 63 s on 8 vCPUs (AMD EPYC).", "PBEsol single points in our DFT code, with a search for lower electronic states, 2 runs (215 to 216 atoms): 302 to 736 s each on 16 vCPUs (AMD EPYC).", "LDA relaxation of the unit cell in our DFT code, with starts or steps proposed by the learned potential PET-MAD, and its Berry phases (12 atoms): 55 s on 8 vCPUs (AMD EPYC).", "LDA single points in our DFT code, with a search for lower electronic states, 2 runs (215 to 216 atoms): 310 to 623 s each on 16 vCPUs (AMD EPYC).", "HSE06 relaxation of the unit cell in our DFT code, with starts or steps proposed by the learned potential PET-MAD (12 atoms): 63 s on 8 vCPUs (AMD EPYC).", "HSE06 single points in our DFT code, with a search for lower electronic states (216 atoms): 168 s on one H200.", "HSE06 single points in our DFT code, with a search for lower electronic states (215 atoms): 308 s on one H100."]}